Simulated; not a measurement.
{"formula": "NdVO4", "space_group": "I4_1/amd", "property": "relaxed structure and ground state", "method": {"name": "r²SCAN+rVV10", "program": "our DFT code", "in_general": "The crystal is relaxed with density functional theory in our DFT code, a plane-wave PAW code, using r²SCAN+rVV10, with spin. That is r²SCAN, a meta-GGA functional, with the nonlocal rVV10 term for dispersion forces. DFT starts from a learned potential's guess (PET-MAD or PET-OMat) where that lies near the starting structure, and from the starting structure too where the guess goes far. A few collinear magnetic orders are tried wherever a moment survives, and the relaxation keeps the starting symmetry unless such an order lowers it. All this is at 0 K, for perfectly ordered crystals, without zero-point energy, spin–orbit coupling or a Hubbard U.", "caveats": ["Holding 4f in the core leaves false steps in formation energy. Beyond La's own error against measurement, our sesquioxides in plain r²SCAN are bound too weakly by 0.4 eV for each Pr, 0.25 for Nd and 0.1 for Sm, and too strongly by up to 0.1 for Tb to Er and 0.2 for Tm.", "The steps are smaller in alloys. The energy above competing phases mostly cancels these steps. A frozen 4f shell overstates the lanthanides' contraction. In our r²SCAN tests against measured cells, insulators' volumes were typically 2% too large with Pr or Nd and 1 to 2% too small with Dy to Tm, against 0.5% too large with Y, La or Lu.", "Our PAW files hold the 4f electrons of Nd in the core, as those of a trivalent ion, so its 4f moments and levels are left out unless a method treats that shell by name."]}, "notes": ["Nd is calculated as trivalent, with its 4f electrons held in the core, so their moment and levels are left out. Its PAW file is pslibrary's, regenerated by Quantum ESPRESSO 7.5's atomic code with an added f projector that was set by agreement with VASP.", "Holding 4f in the core leaves false steps in formation energy. Beyond La's own error against measurement, our sesquioxides in plain r²SCAN are bound too weakly by 0.4 eV for each Pr, 0.25 for Nd and 0.1 for Sm, and too strongly by up to 0.1 for Tb to Er and 0.2 for Tm. Gd's and Lu's, with 4f in the valence, are 0.15 and 0.2 too weak on that scale. The steps are smaller in alloys. The energy above competing phases mostly cancels these steps. A frozen 4f shell overstates the lanthanides' contraction. In our r²SCAN tests against measured cells, insulators' volumes were typically 2% too large with Pr or Nd and 1 to 2% too small with Dy to Tm, against 0.5% too large with Y, La or Lu."], "values": {"volume_Å3_per_atom": 14.4, "density_g_per_cm3": 4.98, "formation_energy_eV_per_atom": -3.285, "band_gap_eV": 3.37, "least_direct_gap_eV": 3.37, "magnetic_order_without_4f_moments": "none"}, "structure": {"origin_choice": 2, "cell": {"a": 7.332, "c": 6.428}, "sites": [["Nd", "4a", 0, 0.75, 0.125], ["V", "4b", 0, 0.25, 0.375], ["O", "16h", 0, 0.0701, 0.2061]], "relaxed_in": "r²SCAN+rVV10", "starting_structure": "a measured one from the Crystallography Open Database", "before_relaxation": {"space_group": "I4_1/amd", "origin_choice": 2, "cell": {"a": 7.33, "c": 6.43}, "sites": [["Nd", "4a", 0, 0.75, 0.125], ["V", "4b", 0, 0.25, 0.375], ["O", "16h", 0, 0.06, 0.225]]}}, "measured": ["Measured at an unlisted temperature: a = 7.330 Å and c = 6.430 Å (Milligan and Vernon, Journal of Physical Chemistry 56, 145, 1952; COD 1527827). The relaxed volume is the same. In the measured cell, the relaxed fractional coordinates put every atom within 0.15 Å of its measured place."], "notes_on_the_results": {"notes": ["Relaxed NdVO₄: space group I4_1/amd, 12 atoms in the primitive cell, 14.40 Å³ per atom, 4.98 g/cm³", "Neighbours: Nd has 8 O (4 at 2.40 and 4 at 2.50 Å) [distorted NdO₈ triangular dodecahedron]. V has 4 O at 1.71 Å [VO₄ tetrahedron, angles 101 to 114°]. O has 1 V at 1.71 Å and 2 Nd at 2.40 and 2.50 Å. The shortest Nd–V distance is 3.21 Å.", "DFT ends in this structure both from the starting structure and from a learned potential's guess.", "Formation energy: −3.285 eV per atom, from double hcp Nd (space group P6_3/mmc), bcc V (space group Im-3m) and O₂ molecules.", "Magnetism: no moments survive from a start with parallel spins. Nd's 4f moment is left out, since its 4f electrons are held in the core.", "Band gap (r²SCAN+rVV10): 3.37 eV, direct, at Γ."]}, "run_times": {"this_calculation": ["The learned potential PET-OMat, first guess at the structure, which DFT may not use (12 atoms): 9 s on 4 vCPUs (AMD EPYC).", "Our DFT code, r²SCAN+rVV10 single point, 3 runs (12 atoms): from 7 s (45 k-points, spin-polarised) to 9 s (6×6×6 k-mesh) on 4 vCPUs (AMD EPYC), summing to 24 s.", "Our DFT code, r²SCAN+rVV10 relaxation, 2 runs (12 atoms): 8 s (32 k-points, 5 steps) and 9 s (45 k-points, 6 steps) on 4 vCPUs (AMD EPYC).", "Our DFT code, r²SCAN+rVV10 single point with band energies, 3 runs (12 atoms, 4×4×4 k-mesh): from 5 s (bands at 10 k-points) to 8 s (bands at 60 k-points) on 4 vCPUs (AMD EPYC), summing to 19 s.", "Together these used 4.6 vCPU-minutes."]}}